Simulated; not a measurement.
{"formula": "YSeF", "space_group": "P4/nmm", "property": "effective masses", "method": {"name": "r²SCAN without spin–orbit coupling or phonons, as the bare bands' conductivity masses, averaged over each edge's carriers at 300 K", "program": "The DFT code and BoltzTraP2 26.3.1", "known_error": "In our tests against HSE06 with spin–orbit coupling, r²SCAN's mean masses were 8% off for the electrons of 12 semiconductors and 13% off for the holes of nine, which were mostly too light."}, "notes": ["A carrier's mass is the harmonic mean over directions.", "The distance to the next band is the least at one k-point, among the states within 0.1 eV of the edge.", "Spin–orbit coupling splits a degenerate valence top, and can make the holes' density-of-states mass lighter.", "The remaining notes are on the crystal's structure and ground state.", "The gap in r²SCAN is typically 20 to 30% too narrow, by our tests."], "caution": "The crystal's structure or ground state is in some doubt; see the notes after the results.", "structure": {"origin_choice": 2, "cell": {"a": 3.874, "c": 7.08}, "sites": [["Y", "2c", 0.25, 0.25, 0.2148], ["Se", "2c", 0.25, 0.25, 0.6452], ["F", "2a", 0.75, 0.25, 0]], "relaxed_in": "r²SCAN", "starting_structure": "a calculated one from the Alexandria database"}, "values": {"electron_mass_mₑ": 0.41, "electron_masses_by_direction_mₑ": {"in the ab plane": 0.31, "along c": 1.1}, "electron_density_of_states_mass_mₑ": 0.47, "effective_density_of_conduction_states_at_300_K_per_cm3": 8e+18, "conduction_bottom_at": "Γ", "distance_to_the_next_conduction_band_eV": 1.3, "hole_mass_mₑ": 0.61, "hole_masses_by_direction_mₑ": {"in the ab plane": 0.41, "along c": 8.3}, "hole_density_of_states_mass_mₑ": 1.6, "effective_density_of_valence_states_at_300_K_per_cm3": 5.2e+19, "valence_top_at": "Γ", "distance_to_the_next_valence_band_eV": 0.0}, "ground_state": {"method": "r²SCAN", "program": "dft", "energy_above_hull_meV_per_atom": 26, "magnetic_order": "none"}, "notes_on_the_results": {"notes": ["Two bands meet at the valence top, to within 5 meV.", "The remaining notes are on the crystal's structure and ground state.", "Another structure of this formula, one from the Materials Project in space group P2_1/m, lies 14 meV per atom below the crystal."]}, "run_times": {"this_property": ["r²SCAN single point with band energies, 7 runs (6 atoms, 100 k-points): from 4 s (bands at 1 k-point) to 8 s (bands at 320 k-points) on 4 vCPUs (AMD EPYC), summing to 43 s.", "BoltzTraP2, band interpolation and Boltzmann transport (6 atoms, 4 bands, 595 irreducible k-points): 30 s on 4 vCPUs (AMD EPYC).", "Together these used 4.9 vCPU-minutes."]}}